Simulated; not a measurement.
{"formula": "ScHf2Ag", "space_group": "Pmma", "property": "orbital make-up of the electronic states", "method": {"name": "r²SCAN, with Löwdin's projections of the states", "program": "our DFT code", "known_error": "In our tests on 61 crystals, our DFT code and VASP agreed within 0.05 eV on a centre and 1 point on a share nine times in ten, but another choice of orbitals often changes a share by 10 to 60% of itself, and typically moves a centre by 0.1 eV, or by 0.3 for an early metal's d and 0.7 for a metal's p."}, "notes": ["Our DFT code projects the states on free atoms' orbitals, made orthogonal by Löwdin's method, and our own script averages over energy, so counts and shares are approximate.", "A shell's centre is the mean energy of the middle 80% of its filled states, over all its element's atoms, and its marks are the means around their 10% and 90% points. Its count includes its share of the bonds, so a formally empty shell has one too.", "Energies are from the Fermi level, and states are counted down to −12 eV, or −17 for Sc 3d and Hf 5d. A shell may have gaps between its marks, so its centre is a mean and needn't be a level. Weight in a distant band can pull a mark far out, and the centre too.", "Densities of states are of both spins, and are converged to about 5%, except beside narrow peaks and in dips. Those at the Fermi level are averaged over about 0.1 eV, so beside a steep edge they take in its tail.", "The rest of the states lies in shells that aren't named, such as most elements' outer s, or in no orbital, as between the atoms. Most metals' empty p shells aren't projected on, so their neighbours' counts and shares take in part of that weight.", "The d shell of Sc is wide enough to take in part of the neighbours' states, so its weight in the filled states and at the Fermi level can be too high.", "These states are calculated without spin–orbit coupling, which would split Hf 5d."], "structure": {"cell": {"a": 4.988, "b": 3.218, "c": 10.553}, "sites": [["Sc", "2e", 0.25, 0, 0.142], ["Hf", "2e", 0.25, 0, 0.6685], ["Hf", "2f", 0.25, 0.5, 0.4117], ["Ag", "2f", 0.25, 0.5, 0.906]], "relaxed_in": "r²SCAN", "starting_structure": "a calculated one from the Alexandria database"}, "values": {"filled_shells": {"Sc 3d": {"electrons_per_atom": 1.8, "centre_eV": -1.5, "lower_mark_eV": -4.8, "upper_mark_eV": -0.2}, "Hf 5d": {"electrons_per_atom": 3.1, "centre_eV": -1.68, "lower_mark_eV": -3.6, "upper_mark_eV": -0.4}, "Ag 4d": {"electrons_per_atom": 9.7, "centre_eV": -5.31, "lower_mark_eV": -5.8, "upper_mark_eV": -4.5}}, "states_at_the_fermi_level_per_eV_per_atom": 0.7, "mean_states_per_eV_per_atom_in_ranges_from_the_fermi_level": {"−1.5 to 0 eV": 0.83, "−0.3 to 0 eV": 0.75, "0 to 0.3 eV": 0.72, "0 to 1.5 eV": 1.15}, "shares_at_the_fermi_level_percent": {"Hf 5d": 44, "Sc 3d": 35, "Ag 4d": 3, "the rest": 19}, "states_at_the_fermi_level_per_eV_per_atom_of_its_element": {"Sc 3d": 0.98, "Hf 5d": 0.61, "Ag 4d": 0.072}}, "ground_state": {"method": "r²SCAN", "program": "our DFT code", "energy_above_hull_meV_per_atom": 43, "magnetic_order": "none"}, "notes_on_the_results": {"notes": ["Within 1.5 eV of the Fermi level the density of states, per eV and atom and averaged over about 0.1 eV, is highest (1.65) at the upper end of that range. Within 1.5 eV of the Fermi level it is lowest (0.68) at −1.25 eV."]}, "run_times": {"this_property": ["Our DFT code, r²SCAN single point with density of states (8 atoms, 308 k-points, 1,820-point k-mesh for the density of states): 32 s on 16 vCPUs (AMD EPYC)."]}}